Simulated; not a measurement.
{"formula": "Ba3La3ScTe8", "space_group": "R-3m", "property": "electric field gradients and quadrupole couplings", "method": {"name": "r²SCAN+rVV10", "program": "dft", "known_error": "In our tests on 74 crystals, 83 quadrupole couplings of various elements lay typically 10% from the measured ones, and within 25% four times in five, though small ones can be far off."}, "notes": ["The gradients are for atoms at rest. Vzz is the tensor's principal value of largest size. A coupling is the size of eQVzz/h, for the isotope's tabulated quadrupole moment Q (Stone, IAEA, INDC(NDS)-0833, 2021). A site's number counts its element's sites in the structure's order.", "Spin–orbit coupling is left out, which can move the gradients at and beside Te. In our tests it moved some heavy elements' by next to nothing, and Bi's in Bi₂Se₃ by over half."], "caution": "Some of these results are doubtful; see the notes after them.", "structure": {"cell": {"a": 9.199, "c": 23.971}, "sites": [["Ba", "9d", 0.5, 0, 0.5], ["La", "9e", 0.5, 0, 0], ["Sc", "3a", 0, 0, 0], ["Te", "6c", 0, 0, 0.2562], ["Te", "18h", 0.157, 0.843, 0.0717]], "relaxed_in": "r²SCAN+rVV10", "starting_structure": "a calculated one from the Alexandria database"}, "values": {"sites": {"Ba": {"Vzz_1e21_V_per_m2": -3.91, "asymmetry": 0.36, "isotope": "137Ba", "quadrupole_coupling_size_MHz": 22.3, "highest_NQR_line_MHz": 11.4}, "La": {"Vzz_1e21_V_per_m2": -2.06, "asymmetry": 0.42, "isotope": "139La", "quadrupole_coupling_size_MHz": 10.3, "highest_NQR_line_MHz": 2.16}, "Sc": {"Vzz_1e21_V_per_m2": -0.23, "asymmetry": 0.0, "Vzz_axis": "along c", "isotope": "45Sc", "quadrupole_coupling_size_MHz": 1.22, "highest_NQR_line_MHz": 0.262}, "Te1": {"Vzz_1e21_V_per_m2": 1.33, "asymmetry": 0.0}, "Te2": {"Vzz_1e21_V_per_m2": 5.78, "asymmetry": 0.18}}}, "ground_state": {"method": "r²SCAN+rVV10", "program": "dft", "energy_above_hull_meV_per_atom": 64, "magnetic_order": "none"}, "notes_on_the_results": {"notes": ["At Sc, a coarser mesh of k-points changes the gradient by 6%.", "At Ba, La, Te1 and Te2, a coarser mesh of k-points may change the gradient by up to a quarter, or by 0.04 × 10²¹ V/m² where it is small.", "The remaining notes are on the crystal's structure and ground state.", "The ground state's Fermi level lies about 0.7 eV above a gap of about 1.3 eV, with 2 electrons between them for every 15 atoms."]}, "run_times": {"this_property": ["r²SCAN+rVV10 single point with electric field gradients, 2 runs (15 atoms): 14 s (7×7×7 k-mesh) and 17 s (196 k-points) on 16 vCPUs (AMD EPYC)."]}}